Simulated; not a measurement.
{"formula": "K2Se", "space_group": "Fm-3m", "property": "an insulator's gap by self-consistent GW, the same whatever the starting functional", "method": {"name": "QSGW, starting from the crystal as relaxed in r²SCAN+rVV10", "program": "VASP 6.6.1; our DFT code", "as_run": ["QSGW, by VASP on top of our DFT code's G₀W₀, on the structure that r²SCAN+rVV10 relaxed in our DFT code, without spin–orbit coupling or phonons. Starting from HSE06, the levels and orbitals are iterated in both G and the screening."], "by_quantity": ["band gap, least direct gap: QSGW"], "in_general": "Quasiparticle self-consistent GW iterates the levels and orbitals until they reproduce themselves, so it doesn't depend on the starting functional. Its screening lacks the attraction between electrons and holes and is too weak, so its gaps were 0.55 eV wider than measured ones on average over 154 crystals (Großmann and colleagues, 2025). Spin–orbit coupling and phonons, which both narrow gaps, are left out. Our DFT code calculates the first step and VASP the further cycles. Our own scripts extrapolate the first step in plane waves and k-points, add the cycles' change, corrected for their coarse mesh, and interpolate onto denser bands."}, "notes": ["QSGW, by VASP on top of our DFT code's G₀W₀, on the structure that r²SCAN+rVV10 relaxed in our DFT code, without spin–orbit coupling or phonons. Starting from HSE06, the levels and orbitals are iterated in both G and the screening."], "values": {"band_gap_by_QSGW_in_eV": 5.13, "least_direct_gap_by_QSGW_in_eV": 5.21}, "structure": {"cell": {"a": 7.628}, "sites": [["K", "8c", 0.25, 0.25, 0.25], ["Se", "4a", 0, 0, 0]], "relaxed_in": "r²SCAN+rVV10", "starting_structure": "a measured one from the Crystallography Open Database"}, "notes_on_the_results": {"notes": ["Band gap by QSGW: 5.13 eV, indirect, from X to Γ. The least direct gap is 5.21 eV, at Γ. Other k-points, in another valley or along a flat band, lie so near an edge in energy that whether the gap is direct is too close to tell.", "Between the two edge states HSE06 gives a gap of 3.06 eV, one step of GW from it gives 4.35 and QSGW gives 5.13."], "on_the_method": {"caveats": ["The numerical error is about ±0.13 eV, its largest part from the first step's extrapolations."], "uncertainty_of_the_calculation": {"band gap": "0.13 eV"}}}, "run_times": {"this_calculation": ["Our DFT code, G₀W₀@HSE06 quasiparticle energies with their ground state, 2 runs (3 atoms, 269 bands, 100 eV screening cutoff): 48 s (3×3×3 k-mesh) and 2.0 min (4×4×4 k-mesh) on 4 vCPUs.", "Our DFT code, G₀W₀@r²SCAN quasiparticle energies with their ground state, 4 runs (3 atoms, 4 k-points): from 5 s (269 bands, 100 eV screening cutoff) to 6.8 min (2,033 bands, 400 eV screening cutoff) on 4 vCPUs, summing to 8.8 min.", "Our DFT code, r²SCAN+rVV10 single point with band energies (3 atoms, 5×5×5 k-mesh, bands at 3 k-points): 3 s on 4 vCPUs (Intel Xeon)."]}}